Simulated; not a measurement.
{"formula": "SnS2", "space_group": "Fd-3m", "property": "band gap", "method": {"name": "HSE06, without phonons or spin–orbit coupling, but for the values that name the coupling", "program": "dft", "known_error": "In our tests on 150 semiconductors to which it gave 1 to 4 eV, HSE06 missed the measured gap by 0.3 eV on average, and was up to about 1 eV too narrow in ionic ones."}, "notes": ["HSE06's band edges were sought on its k-mesh, at points where the ground state's bands lie at or near their edges, and where its own levels pointed to a narrower gap. So a place that symmetry doesn't fix is usually taken from those bands, and is only rough.", "The change that spin–orbit coupling makes to the gap is from HSE06 made self-consistent with it.", "Coordinates of k are in the reciprocal axes of the conventional cell."], "structure": {"origin_choice": 2, "cell": {"a": 10.44}, "sites": [["Sn", "16c", 0, 0, 0], ["S", "32e", 0.2469, 0.2469, 0.2469]], "relaxed_in": "r²SCAN", "starting_structure": "a calculated one from the Materials Project"}, "values": {"band_gap_eV": 2.07, "gap_type": "indirect", "valence_top_at": "near k = (0.67, 0.67, 0)", "conduction_bottom_at": "Γ", "least_direct_gap_eV": 2.2, "least_direct_gap_at": "Γ", "band_gap_with_spin_orbit_eV": 2.07, "least_direct_gap_with_spin_orbit_eV": 2.18}, "measured": ["Measured on SnS2 (P-3m1): band gap 2.2 eV (298 K, direct).", "Measured on SnS2 (hexagonal, P-3m1): band gap 2.22 eV (300 K).", "Measured on SnS2 (hexagonal, P-3m1): band gap 2.3 eV.", "Measured on SnS2 (CdI2 type (C6), P-3m1): smallest direct gap 2.88 eV (direct transition, optical absorption).", "Measured on SnS2 (CdI2 type, P-3m1): smallest direct gap 2.88 eV (single crystal, forbidden direct transitions, optical absorption).", "Measured on SnS2 (P-3m1): smallest direct gap 2.88 eV (optical measurement)."], "ground_state": {"method": "r²SCAN", "program": "dft", "energy_above_hull_meV_per_atom": 0, "band_gap_eV": 1.54, "band_gap_with_spin_orbit_eV": 1.53, "magnetic_order": "none"}, "run_times": {"this_property": ["HSE06 single point (12 atoms, 3×3×3 k-mesh): 9 s on 16 vCPUs (AMD EPYC).", "HSE06 single point with band energies, 2 runs (12 atoms, bands at 1 k-point): 12 s (3×3×3 k-mesh) and 51 s (16 k-points) on 16 vCPUs (AMD EPYC).", "HSE06+SOC single point with band energies (12 atoms, 16 k-points, bands at 1 k-point): 50 s on 16 vCPUs (AMD EPYC).", "Together these used 33 vCPU-minutes."]}}